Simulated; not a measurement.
{"formula": "LaMgAuSi2", "space_group": "I-4m2", "property": "Bader charges", "method": {"name": "r²SCAN, with Bader's analysis of the density", "program": "our DFT code", "known_error": "In our tests on over 100 crystals, our DFT code's and VASP's mean charges of an element differed by 0.01 e in the median, and by about 0.3 e at most, in perchlorates, where our DFT code's match a calculation with all the electrons."}, "notes": ["A Bader charge is not an oxidation state: in a salt it's usually smaller, and in an alloy it also counts how the atoms share the space.", "Our own script averages the atoms' charges, and gives any maximum of the density on a bond between two like atoms of a non-metal or metalloid to those atoms.", "Electrons between the atoms, as in an electride, count as an atom's unless the density has a maximum there.", "The values leave out spin–orbit coupling."], "structure": {"cell": {"a": 4.304, "c": 10.774}, "sites": [["La", "2a", 0, 0, 0], ["Mg", "2c", 0, 0.5, 0.25], ["Au", "2d", 0, 0.5, 0.75], ["Si", "4e", 0, 0, 0.3908]], "relaxed_in": "r²SCAN", "starting_structure": "a calculated one from the Open Quantum Materials Database"}, "values": {"mean_charges_e": {"La": 1.5, "Mg": 1.58, "Au": -1.28, "Si": -0.9}, "mean_basin_volumes_Å3": {"La": 22.2, "Mg": 5.9, "Au": 26.4, "Si": 22.6}}, "ground_state": {"method": "r²SCAN", "program": "our DFT code", "energy_above_hull_meV_per_atom": 35, "magnetic_order": "none"}, "run_times": {"this_property": ["Our DFT code, r²SCAN single point with Bader charges (5 atoms, 864 k-points): 24 s on 4 vCPUs (Intel Xeon)."]}}